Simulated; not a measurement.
{"formula": "Ca2MnN3", "space_group": "Cmce", "property": "Bader charges", "method": {"name": "r²SCAN, with Bader's analysis of the density", "program": "our DFT code", "known_error": "In our tests on over 100 crystals, our DFT code's and VASP's mean charges of an element differed by 0.01 e in the median, and by about 0.3 e at most, in perchlorates, where our DFT code's match a calculation with all the electrons."}, "notes": ["Sites are numbered by element in the order of the structure's list, and are given only where an element's atoms differ by 0.05 e or more.", "A Bader charge is not an oxidation state: in a salt it's usually smaller, and in an alloy it also counts how the atoms share the space.", "Our own script averages the atoms' charges, and gives any maximum of the density on a bond between two like atoms of a non-metal or metalloid to those atoms.", "The remaining notes are on the crystal's structure and ground state.", "r²SCAN can choose the wrong magnetic order, or give one to a crystal that really has none."], "caution": "The crystal's structure or ground state is in some doubt; see the notes after the results.", "values": {"mean_charges_e": {"Ca": 1.49, "Mn": 1.52, "N": -1.5}, "charges_of_unlike_sites_e": {"N1": -1.41, "N2": -1.56, "N3": -1.53}, "mean_basin_volumes_Å3": {"Ca": 12.4, "Mn": 8.1, "N": 16.0}}, "structure": {"cell": {"a": 5.404, "b": 10.38, "c": 11.543}, "sites": [["Ca", "8f", 0, 0.049, 0.1455], ["Ca", "8f", 0, 0.1388, 0.5764], ["Mn", "8f", 0, 0.2482, 0.3384], ["N", "8e", 0.25, 0.2964, 0.25], ["N", "8f", 0, 0.0833, 0.3643], ["N", "8f", 0, 0.1567, 0.9619]], "relaxed_in": "r²SCAN", "starting_structure": "a calculated one from the Materials Project"}, "ground_state": {"method": "r²SCAN", "program": "our DFT code", "energy_above_hull_meV_per_atom": 0, "magnetic_order": "antiferromagnetic"}, "notes_on_the_results": {"notes": ["The remaining notes are on the crystal's structure and ground state.", "Without a U, the gap in r²SCAN of a compound with moments on an open d shell can be several times too narrow."]}, "run_times": {"this_property": ["Our DFT code, r²SCAN single point with Bader charges (48 atoms, 72 k-points, spin-polarised): 59 s on 16 vCPUs (AMD EPYC)."]}}